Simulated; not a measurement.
{"formula": "KScO2", "space_group": "R-3m", "property": "point defect", "of": {"defect": "F on O's site"}, "method": {"name": "r²SCAN supercell at one k-point, searched from several starting structures in PBEsol, corrected for its size, and set against HSE06's band edges", "program": "VASP 6.6.1, with our DFT code for the band edges and the permittivity, and pydefect 0.10.1 for the correction"}, "notes": ["Charges from +1 to −1 were calculated, in a supercell of 64 atoms whose images lie 9.6 Å apart. There, at one mean-value k-point, away from Γ, VASP relaxed nine defect structures with PBEsol, and then, with r²SCAN, the best at each charge that the defect held. A relaxation stops, often at its first step in the second functional, once it is predicted to gain under 4 meV more in the first or 8 meV in the second, and that gain is counted. One that runs out of steps may have up to 50 meV left. The size correction (after Kumagai and Oba) uses a static permittivity of 8.4 to 19.0 by axis.", "The remaining notes are on the crystal's structure and ground state.", "The gap in r²SCAN is typically 20 to 30% too narrow, by our tests."], "caution": "Some of these results are doubtful; see the notes after them.", "values": {"host_band_gap_eV": 5.36, "stable_charges": [1, 0], "further_charges_may_be_stable": true, "transition_levels": [{"charges": "+1/0", "above_valence_band_eV": 4.95, "below_conduction_band_eV": 0.41, "kind": "electron localised at the defect"}], "formation_energy_with_fermi_level_at_valence_band_top_eV": {"+1": -2.92, "0": 2.03}, "formation_energy_with_fermi_level_in_mid_gap_eV": -0.24, "growth_for_these_energies": {"favours_the_defect": "most", "chemical_potentials_from_elements_at_0_K_eV": {"F": -5.86, "O": -4.91}, "in_equilibrium_with": ["elemental K", "solid Sc₂O₃ from the Materials Project", "solid KF from the Materials Project"]}, "unpaired_electrons": {"+1": 0, "0": 1}, "capture_of_a_carrier": {"charge_before": 0, "captures": "hole", "zero_phonon_line_eV": 4.95, "relaxation_energy_eV": 0.81, "mean_phonon_energy_meV": 63, "huang_rhys_factor": 12.9, "classical_barrier_to_nonradiative_capture_eV": 5.27, "emission_peak_if_radiative_eV": 4.14, "emission_width_at_300_K_eV": 0.58}}, "structure": {"cell": {"a": 3.213, "c": 18.314}, "sites": [["K", "3a", 0, 0, 0], ["Sc", "3b", 0, 0, 0.5], ["O", "6c", 0, 0, 0.226]], "relaxed_in": "r²SCAN", "starting_structure": "a calculated one from the Materials Project"}, "ground_state": {"method": "r²SCAN", "program": "our DFT code", "energy_above_hull_meV_per_atom": 0, "magnetic_order": "none"}, "notes_on_the_results": {"notes": ["Aligned by the mean electrostatic potential, HSE06's valence-band top lies 0.71 eV below r²SCAN's, and its conduction-band bottom 0.48 eV above r²SCAN's, whose gap is 4.18 eV with the supercell's settings. Unless it is said below, a deep level stays put while those edges move, so its depth changes by that edge's shift.", "At the level (+1/0) the electron is localised on a single Sc (one with 1 F and 5 O neighbours). Its energy is taken from the orbital that it fills, in the distorted cell with that orbital empty, since r²SCAN would spread it out, and moves with the conduction-band bottom from r²SCAN to HSE06. It isn't known whether the defect can turn negative, since no starting structure put a second electron into the first one's distortion.", "At a charge of +1, it has 3 Sc at 2.32 Å and 3 K at 2.66 Å, where O had 3 Sc at 2.15 Å and 3 K at 2.70 Å. At a charge of 0 the defect has the localised electron. 62% of its orbital is on one Sc. The Sc's 5 bonds to O, of 2.03 to 2.13 Å, lengthen by between 0.05 and 0.13 Å, and its bond to F, of 2.32 Å, lengthens by 0.01 Å.", "At a charge of 0 the defect can capture a hole from the valence-band top, which frees 4.95 eV. The atoms then move, by 1.1 amu^½ Å in mass-weighted distance, and give 0.81 eV to phonons, so the emission peaks at 4.14 eV. Of that relaxation, 0.38 eV is the correction for the cell's size, mostly for the ions' polarisation beyond it. The motion and its forces are only those within the cell. By the forces that set off that motion, the phonons' mean energy is 63 meV, and so the Huang–Rhys factor is 13. That makes the band 0.53 eV wide at half its height in the cold, and 0.58 eV at 300 K. The two states' parabolas cross 5.3 eV up, which is the classical barrier to capture without light. Any error in HSE06's gap passes into these energies. Stiff modes rule the phonons' mean energy, so the Huang–Rhys factor is a lower bound. The hole is taken from its band's edge, though by this method it first traps itself in this crystal, by 0.43 eV, which would lower the zero-phonon line by as much. In our tests in GaN, this method's emission peaks were 0.15 to 0.9 eV too low.", "At a charge of −1 the extra electrons spread widely from each of the search's usual starting structures that settled in PBEsol, whose conduction band lies too low. So three distorted starting structures were relaxed again at a k-point where that band lies 0.40 eV higher. None gave a settled structure with those electrons localised in the gap. A DX centre isn't ruled out.", "F₂ and O₂ are taken as no richer than at 1000 K and 1 bar, and all else is at 0 K. With the Fermi level less than 2.92 eV above the valence-band top its energy is below zero, so it would form until it had pushed the Fermi level back.", "Only the nearest neighbours are listed, so longer bonds may be left out. HSE06 often makes so wide a gap too narrow, by a few tenths of an eV or, in the widest, by over 2 eV, so levels may lie further from one edge or both than is given, and one just inside the true gap may be missed. The edges' error also passes into the formation energies of charged states, and of those with a shallow or localised carrier."], "on_the_method": {"known_error": "Twenty donors' levels were 0.15 eV from measured ones on average, but the seven deeper than 0.1 eV were 0.4 off and the worst 1.4; formation energies were 0.5 eV off for Schottky and Frenkel pairs, nearly all in halides, and a like calculation of neutral oxygen vacancies was 0.8 eV off."}}, "run_times": {"this_property": ["Our DFT code, r²SCAN single point (4 atoms, 196 k-points): 2 s on 4 vCPUs (AMD EPYC).", "Our DFT code, HSE06 single point with band energies (4 atoms, 100 k-points, bands at 4 k-points): 77 s on 16 vCPUs (Intel Xeon).", "Our DFT code, r²SCAN single point with band energies (4 atoms, 432 k-points, bands at 4 k-points): 4 s on 4 vCPUs (AMD EPYC).", "Our DFT code, r²SCAN DFPT Γ-point phonons, permittivity and Born charges with their ground state (4 atoms, 196 k-points, further k-points of its own for the field's response): 13 s on 4 vCPUs (AMD EPYC).", "pydefect, finite-size charge corrections, 11 runs: 2 to 4 s each on 4 vCPUs (AMD EPYC), summing to 27 s.", "Its runs, timed or not, include those on the perfect crystal, and any on an element, but not those behind its hull of competing phases."]}}